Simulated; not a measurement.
{"formula": "Rb2SrMgH6", "space_group": "Fm-3m", "property": "spin–orbit splittings at the band edges", "method": {"name": "r²SCAN with spin–orbit coupling", "program": "dft", "known_error": "In our tests on 11 semiconductors with no atom heavier than tellurium, r²SCAN's split-off energies were typically 5% under the measured ones (in Carrier and Wei, arXiv:cond-mat/0403409), while its gaps are usually too narrow, and its spin splittings have had only one test against measurement (Sakano et al., arXiv:1205.3005)."}, "notes": ["The bands, and so the gap, were made self-consistent with spin–orbit coupling, with no atom moved.", "The crystal has an inversion, which with time reversal keeps every level twofold, so no band's spins are split.", "The remaining notes are on the crystal's structure and ground state.", "The gap in r²SCAN is typically 20 to 30% too narrow, by our tests."], "structure": {"cell": {"a": 8.829}, "sites": [["Rb", "8c", 0.25, 0.25, 0.25], ["Sr", "4a", 0, 0, 0], ["Mg", "4b", 0.5, 0.5, 0.5], ["H", "24e", 0.2726, 0, 0]], "relaxed_in": "r²SCAN", "starting_structure": "a calculated one from the Open Quantum Materials Database"}, "values": {"r²SCAN_gap_without_the_coupling_eV": 3.38, "r²SCAN_gap_with_the_coupling_eV": 3.37, "valence_top_at": "L", "conduction_bottom_at": "X", "valence_spin_splitting_meV": 0, "valence_spin_splitting_coefficient_α_eV_Å": 0, "conduction_spin_splitting_meV": 0, "conduction_spin_splitting_coefficient_α_eV_Å": 0}, "ground_state": {"method": "r²SCAN", "program": "dft", "energy_above_hull_meV_per_atom": 42, "magnetic_order": "none"}, "notes_on_the_results": {"notes": ["Without the coupling, neither edge is a threefold level that lies clear of the other bands, so no split-off energy is given."]}, "run_times": {"this_property": ["r²SCAN+SOC single point with band energies (10 atoms, 4×4×4 k-mesh, with a search for the band edges over many further k-points): 5 s on 16 vCPUs (Intel Xeon)."]}}